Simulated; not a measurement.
{"formula": "KAlSi3O8", "space_group": "P-1", "property": "refractive index and optical absorption", "method": {"name": "r²SCAN by independent particles, moved to HSE06's gap, without excitons, local fields, phonons or spin–orbit coupling", "program": "dft", "known_error": "In our tests on 54 crystals with direct gaps over 1.2 eV, it missed the refractive index measured below the gap by 3% on average, while Abbe numbers were about a quarter too high, and absorption near the edge was often only half the measured."}, "notes": ["The onsets share the error of HSE06's gap. In our tests on 19 crystals other than halides to which it gave over 6 eV, HSE06 missed the measured gap, mostly an edge of absorption, by 0.65 eV on average, and was usually too narrow.", "The remaining notes are on the crystal's structure and ground state.", "The gap in r²SCAN is typically 20 to 30% too narrow, by our tests."], "structure": {"cell": {"a": 7.244, "b": 7.635, "c": 7.938, "alpha": 113.02, "beta": 104.31, "gamma": 103.66}, "sites": [["K", "2i", 0.135, 0.2891, 0.2728], ["Al", "2i", 0.2171, 0.823, 0.1981], ["Si", "2i", 0.2325, 0.1901, 0.8303], ["Si", "2i", 0.3398, 0.5905, 0.8313], ["Si", "2i", 0.3507, 0.8196, 0.5912], ["O", "2i", 0.0174, 0.144, 0.8558], ["O", "2i", 0.2204, 0.6742, 0.9687], ["O", "2i", 0.241, 0.9744, 0.6901], ["O", "2i", 0.2511, 0.715, 0.3547], ["O", "2i", 0.2703, 0.3421, 0.7342], ["O", "2i", 0.2848, 0.6292, 0.6407], ["O", "2i", 0.4048, 0.069, 0.314], ["O", "2i", 0.4119, 0.3016, 0.0508]], "relaxed_in": "r²SCAN", "starting_structure": "a calculated one from the Materials Project"}, "values": {"refractive_index_at_long_wavelengths": 1.51, "electronic_permittivity": 2.28, "refractive_index_at_589_nm": 1.52, "birefringence_at_long_wavelengths": 0.005, "birefringence_at_589_nm": 0.005, "abbe_number": 84, "onset_of_direct_absorption_at_1_per_μm_eV": 7.78, "onset_above_band_gap_eV": 0.95, "onset_of_direct_absorption_at_10_per_μm_eV": 8.84, "direct_absorption_at_589_nm_per_μm": 0, "efficiency_of_an_ideal_solar_cell_0.5_μm_thick_by_direct_absorption_percent": 0.0}, "measured": ["Measured: refractive index 1.525 (microcline, mean of principal indices).", "Measured: refractive index 1.522 (microcline, at 589 nm).", "Measured: size of the birefringence 0.008 (microcline, at 589 nm, approximate value).", "Measured: size of the birefringence 0.007 (microcline, at 589 nm)."], "ground_state": {"method": "r²SCAN", "program": "dft", "energy_above_hull_meV_per_atom": 0, "magnetic_order": "none"}, "notes_on_the_results": {"notes": ["Every transition is moved up by 1.15 eV, which makes the least direct gap 6.91 eV, as in HSE06. The band gap in HSE06 is 6.83 eV, and without phonons nothing is absorbed between the two.", "The transition across r²SCAN's least direct gap, at Γ, is forbidden or nearly so: its Kane energy 2|p|²/m is under 0.01 eV. The first transition at that point whose mean Kane energy is 1 eV or more lies 1.24 eV higher.", "Direct absorption that is under 1 per μm, but can still matter in a thick piece, begins at the least direct gap of 6.91 eV.", "Some polarisation reaches 1 per μm at 7.61 eV, and at 8.01 eV all of them do, a spread of 0.40 eV. The first polarisation lies at 9° from b and the last at 11° from a, 79° apart.", "Up to 14 eV, the mean ε₂, smoothed, has a peak of 2.4 at 11.7 eV."]}, "run_times": {"this_property": ["HSE06 single point with band energies (26 atoms, 18 k-points, bands at 6 k-points): 29 s on 16 vCPUs (AMD EPYC).", "r²SCAN single point with independent-particle optics, 2 runs (26 atoms, 60 k-points): 17 s (1 k-point for the optics, 54 empty bands) and 4.0 min (84 empty bands) on 16 vCPUs (AMD EPYC).", "Together these used 77 vCPU-minutes."]}}